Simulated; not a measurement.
{"formula": "Cr2RhTe6", "space_group": "P-31m", "property": "plasma frequency and Fermi velocity", "method": {"name": "r²SCAN+rVV10", "program": "The DFT code and BoltzTraP2 26.3.1", "known_error": "In our tests on 28 metals, its plasma frequencies missed the measured ones by 13% in the median and were mostly too high, most of all in the magnets Fe and FeSn, at 1.7 and 2.6 times the measured."}, "notes": ["BoltzTraP2 interpolated the bands from 429 irreducible k-points. The sums over the Fermi surface are at 300 K, without spin–orbit coupling. The plasma frequency is Drude's, unscreened. All electrons are taken to have one mean free path λ, which isn't calculated. Correlations that make electrons heavier are left out.", "These are the figures of the magnetic order that is given, and can change much with that order.", "The remaining notes are on the crystal's structure and ground state.", "r²SCAN+rVV10 can give a metal moments that are too large, or that the real one lacks, and can choose the wrong order."], "values": {"plasma_frequency_eV": 2.7, "rms_fermi_velocity_1e5_m_per_s": 3.76, "resistivity_times_mean_free_path_1e-16_ohm_m2": 28.2, "lowest_plasma_frequency_eV": 1.74, "highest_plasma_frequency_eV": 3.07, "resistivity_times_mean_free_path_along_best_axis_1e-16_ohm_m2": 21.9, "resistivity_times_mean_free_path_along_worst_axis_1e-16_ohm_m2": 66.3}, "structure": {"cell": {"a": 6.691, "c": 5.913}, "sites": [["Cr", "2c", "1/3", "2/3", 0], ["Rh", "1a", 0, 0, 0], ["Te", "6k", 0.3293, 0, 0.253]], "relaxed_in": "r²SCAN+rVV10", "starting_structure": "a calculated one from the Alexandria database"}, "ground_state": {"method": "r²SCAN+rVV10", "program": "dft", "energy_above_hull_meV_per_atom": 54, "magnetic_order": "antiferromagnetic"}, "notes_on_the_results": {"notes": ["The plasma frequency is 3.07 eV in the ab plane and 1.74 along c, with a root mean square of 2.70. On their own k-mesh, these sums have 0.50 states per eV and atom at the Fermi level.", "The resistivity times λ is 21.9 × 10⁻¹⁶ Ω m² in the ab plane and 66.3 along c, with a harmonic mean of 28.2."]}, "run_times": {"this_property": ["r²SCAN+rVV10 single point with band energies, 7 runs (18 atoms, 256 k-points, spin-polarised): from 26 s (bands at 28 k-points) to 2.5 min (bands at 320 k-points) on 16 vCPUs (AMD EPYC), summing to 11 min.", "BoltzTraP2, band interpolation and Boltzmann transport, 4 runs (18 atoms): from 5 s (14 bands, 28 irreducible k-points) to 6 s (16 bands, 72 irreducible k-points) on 4 vCPUs (AMD EPYC), summing to 21 s.", "Together these used 2.8 vCPU-hours."]}}